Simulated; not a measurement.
{"film": "amorphous Ga–Zn oxide (Ga:Zn = 1:2)", "defect": "one added H", "series": "Added H atoms in amorphous Ga–Zn oxide (Ga:Zn = 1:2), from site to site", "method": "Plane-wave PAW DFT in our DFT code, at the one k-point (¼, ¼, ¼) and at the film's own fixed lattice. r²SCAN found the structures, with the middle of a smooth cutoff at 330 eV in the searches and then at 540 eV. HSE06, DD-PBE0 and HISS are single points at those structures, at 510 eV. DD-PBE0 has 1/ε∞ = 0.302 of exact exchange, by the film's calculated ε∞, and HISS is a double range-separated hybrid. An even number of electrons was relaxed without spin, and then tested for a lower magnetic state in r²SCAN, but in the hybrids only at saddles with a narrow gap. \"HSE06, relaxed\" is no single point, but has each structure converged again in HSE06. At each charge DFT relaxed starting structures about the site, and for a full shell that stayed there a learned potential proposed more. The lowest form at the site was taken, which needn't be the lowest in the cell. Where hops were searched, it then settled, step by step, into any lower minimum that it reaches with its electrons kept, either over less than 0.2 eV or, if that minimum is no hop away, by a way no higher than its lowest hop. Values are for the settled form unless they say otherwise. H was searched throughout one sphere, of radius 3.5 Å about an O, so its forms lie at different places. At +1 it's a hydroxyl. At −1 it was searched as H⁻ on metal, and separately as a hydroxyl beside two electrons that metals trap within 4.2 Å of the H, and a level takes the lower of those in each method unless it says otherwise. That second search mostly began by drawing two metals together as the O between them made way. It had no learned potential, hops or settling, so how fast its form arises is unknown, and charge 0 wasn't started from it. A hop moves an O or H by over 1.5 Å to another site, or changes what an H is bonded to. It keeps any trapped electrons at every minimum and saddle on its way, and in r²SCAN has a barrier back of at least 0.15 eV. Its barrier is r²SCAN's highest saddle over the start, with no zero-point energy or correction for images. Where it has several, those within 0.1 eV of that one were tested too, and some lower ones, as where its prefactor is large. Its rate adds the waiting time over any of them that lengthens the wait by a quarter or more in some method. An untested one may still be the slowest. A rate is along that one way, and counts no time in any minimum but the start. A hop's end may fall further. A single hop may be undone, so these aren't the activation energies of diffusion. Climbing-image nudged elastic bands (NEBs) ran towards the likeliest neighbouring minima. A saddle was sought at each hump, and any that converged was relaxed down both sides, until saddles, or NEBs with no hump, joined the two ends, or a few rounds had run. The lowest hops found are given, with each sort of end in turn. Rates are from harmonic transition-state theory with quantum modes and no thermal expansion, times Skodje and Truhlar's tunnelling factor for a parabolic barrier. A prefactor is one saddle's rate divided by exp(−barrier/kT), so it includes the zero-point energy, which the barrier leaves out. Every method's rate has r²SCAN's prefactor, in which any other mode within 15 cm⁻¹ of zero counts as 15. The modes are the whole cell's, at the lower cutoff. Structures and charges are r²SCAN's. In, Ga and Zn count as bonded to O within 2.65, 2.35 and 2.5 Å, and to H within 2.45, 2.2 and 2.25. A bond to O is broken or made if it passes that by 0.15 Å on both sides. Coordinates are in Å from the O, the vacant site, the H or the middle of two H.", "film's_making": "The film is modelled by 7 cubic, periodic and stoichiometric cells of 156 atoms, with no surface and no hydrogen of their own. A learned potential cooled each from a melt, at 30 K/ps from 1,900 to 700 K, at no pressure. Most compositions were cooled more slowly, but those like this one then tend to crystallise. 1 more of this film's cells was dropped for beginning to crystallise. r²SCAN relaxed the cells to zero pressure, though a cube keeps a shear stress of about 1 GPa, and aged them: it put a vacancy (neutral, and +2) or a proton at each O, or a hydride beside each metal atom, relaxed, undid that and relaxed again, and kept any form that was over 0.04 eV lower with no O–O or metal–metal bond. A wider search can still find lower ones. A sputtered or ALD film isn't made so, and its structure may differ.", "known_errors": "At 34 sites r²SCAN's search was repeated with twice the effort and another seed. Of their 50 lowest barriers, 37 stayed within 0.05 eV. The rest moved by a median of 24%, and three several-fold, mostly as the defect began in another form. At the full cutoff and with opposite finite differences, 12 hops' r²SCAN prefactors moved by 0.08 of a decade (root mean square; 20%), but the harmonic approximation itself wasn't tested. Converged again in cells eight times as large, in r²SCAN at the lower cutoff, 61 barriers moved by 0.10 eV (root mean square; 12% of their mean), and most where the defect rearranges the film widely. Nine more had saddles whose filled level lay over r²SCAN's conduction edge or within 0.3 eV of it, and at least four of those ionised. Even with their electrons kept at the defect, the nine fell by 25% on average (17% in HSE06 at those structures), and two by over 75%. At the same structures, 31 r²SCAN barriers differed in VASP by 0.05 eV (root mean square; 6%). Against the RPA at the same structures, 36 barriers of defects with H were on average 12% lower in r²SCAN, and 7 to 8% in HSE06 and DD-PBE0, while HISS's scattered by 12%. For 24 of bare vacancies, the root mean square difference was 5% in HSE06 and DD-PBE0, 10% in r²SCAN and 14% in HISS. ", "lab_check": "We found no measurement of single hops in a film, or of H⁻'s, so only H⁺'s long-range diffusion was tested. For H⁺ in crystalline In₂O₃, HSE06's diffusivity at 450 °C was 6 times the measured one, within our bar of 30 times, but its activation energy was 44% (0.21 eV) too high, which misses our bar of 25%. In amorphous InGaZnO₄, HSE06's diffusivity (a geometric mean of eight cells) was off from four measured ones by a factor of 12 (from the logarithms' root mean square), within the bar of 30, being about 12 times too low at 100 °C and 19 times too high at 400. Its activation energy was 54% (0.44 eV) over the slope through those four, which misses the bar of 25%, and the other methods' were 46 to 68% over. The search was widened after the first comparison, in which HSE06 had a factor of 14 and 61%. The four are from one study, by way of a later paper's figure, of films rich in H whose ratio we took to be 1:1:1, and don't lie on one line: deuterium's slope up to 200 °C is 0.89 eV, and H's from 300 °C is 1.29. In crystalline ZnO, where we set no bar as measured slopes disagree, HSE06's diffusivity at 300 °C was about 85 times two measured ones, which traps may lower. Models of films' anneals and transistors' drift that were built on like calculations have missed their tests against measurements.", "cell": {"atoms": "Ga24 Zn48 O84", "side_Å": 12.67, "film's_density_g/cm³": 5.14}, "site": "cell 5, site 113, an O that was chosen at random, apart from its cell's others", "charges": [{"charge": "+1", "start": {"hydrogen_is": "a hydroxyl", "hydrogen": [{"nearest_O_Å": 1.025, "next_O_Å": 1.52, "between_those_O_Å": 2.53, "nearest_O's_metals": "Ga at 1.92 Å (4 O), Zn at 2.01 Å (4 O), Zn at 2.28 Å (5 O)", "Bader_charge_e": 0.62}]}, "search": "32 relaxations at neighbouring places, 58 NEBs and 68 saddles", "hops": [{"hop": "the proton moves to another O", "saddles_on_the_way": 1, "H_moves_Å": [2.85], "film's_change": {"furthest_move": "O by 0.73 Å", "move_over_0.5_Å": "1 O and 1 Zn", "bonds_broken": "2 Zn–O"}, "saddle": {"its_unstable_mode_moves_most": "H", "hydrogen": [{"nearest_O_Å": 1.204, "next_O_Å": 1.25, "between_those_O_Å": 2.45, "nearest_O's_metals": "Ga at 1.83 Å (4 O), Zn at 2.03 Å (4 O), Zn at 2.08 Å (4 O)", "Bader_charge_e": 0.61}], "atoms_within_3.5_Å_of_the_moving_H_xyz": "H 0.00 0.00 0.00; O -0.94 0.24 -0.71; O 0.96 -0.10 0.80; Zn 0.44 1.67 -1.30; Ga -0.13 -1.09 1.94; Zn 2.11 -1.05 -0.56; Zn -1.89 1.42 0.64; O -0.80 -2.33 0.81; O 1.75 0.37 -1.91; O -0.45 2.69 0.06; O -1.42 0.23 2.33; Ga -1.57 -0.65 -2.18; Zn 2.75 0.60 1.74", "imaginary_wavenumber_cm⁻¹": 896}, "end": {"hydrogen_is": "a hydroxyl", "hydrogen": [{"nearest_O_Å": 1.017, "next_O_Å": 1.56, "between_those_O_Å": 2.57, "nearest_O's_metals": "Ga at 1.88 Å (4 O), Zn at 2.05 Å (4 O), Zn at 2.09 Å (4 O)", "Bader_charge_e": 0.63}]}, "end_over_the_start_eV": {"r²SCAN": 0.13, "HSE06": 0.12, "DD-PBE0": 0.11, "HISS": 0.05, "HSE06, relaxed": 0.12}, "barrier_eV": {"r²SCAN": 0.71, "HSE06": 0.75, "DD-PBE0": 0.76, "HISS": 0.79, "HSE06, relaxed": 0.75}, "barrier's_range_across_methods": {"eV": 0.08, "percent_of_their_mean": 11}, "zero-point_change_eV": -0.11, "rates": {"100 °C": {"prefactor_THz": 340.0, "log10_of_the_rate_per_second": {"r²SCAN": 4.9, "HSE06": 4.4, "DD-PBE0": 4.2, "HISS": 3.8, "HSE06, relaxed": 4.4}, "range_in_decades": 1.1, "H's_rate_over_D's": 3.7}, "250 °C": {"prefactor_THz": 120.0, "log10_of_the_rate_per_second": {"r²SCAN": 7.2, "HSE06": 6.9, "DD-PBE0": 6.7, "HISS": 6.4, "HSE06, relaxed": 6.8}, "range_in_decades": 0.8, "H's_rate_over_D's": 2.5}, "400 °C": {"prefactor_THz": 74.0, "log10_of_the_rate_per_second": {"r²SCAN": 8.5, "HSE06": 8.3, "DD-PBE0": 8.2, "HISS": 7.9, "HSE06, relaxed": 8.2}, "range_in_decades": 0.6, "H's_rate_over_D's": 2.0}}}, {"hop": "the proton moves to another O", "saddles_on_the_way": 3, "H_moves_Å": [2.71], "film's_change": {"furthest_move": "Zn by 1.61 Å", "move_over_0.5_Å": "5 Zn, 6 O and 1 Ga", "bonds_broken": "2 Ga–O and 5 Zn–O", "bonds_made": "5 Zn–O"}, "saddle": {"its_unstable_mode_moves_most": "H", "hydrogen": [{"nearest_O_Å": 1.161, "next_O_Å": 1.28, "between_those_O_Å": 2.37, "nearest_O's_metals": "Zn at 1.94 Å (4 O), Zn at 1.96 Å (4 O), Zn at 2.00 Å (5 O)", "Bader_charge_e": 0.61}], "atoms_within_3.5_Å_of_the_moving_H_xyz": "H 0.00 0.00 0.00; O 0.95 -0.37 -0.56; O -0.86 -0.08 0.94; Zn 0.10 -1.94 0.34; Zn 1.95 1.26 -0.12; Ga -0.44 1.22 2.17; Zn -2.63 -0.57 0.36; O 0.77 2.29 1.29; Zn 1.16 -1.00 -2.38; O -1.69 2.34 -0.31; O -1.85 -2.28 -0.37; O -1.06 0.55 -2.84; O 1.31 2.51 -1.50; Ga -2.18 1.56 -1.82; Zn 0.00 3.35 -0.33", "imaginary_wavenumber_cm⁻¹": 704}, "end": {"hydrogen_is": "a hydroxyl", "hydrogen": [{"nearest_O_Å": 0.982, "next_O_Å": 1.98, "between_those_O_Å": 2.95, "nearest_O's_metals": "Zn at 2.00 Å (4 O), Zn at 2.05 Å (4 O), Zn at 2.06 Å (5 O)", "Bader_charge_e": 0.6}]}, "end_over_the_start_eV": {"r²SCAN": 0.26, "HSE06": 0.28, "DD-PBE0": 0.25, "HISS": 0.22, "HSE06, relaxed": 0.27}, "barrier_eV": {"r²SCAN": 0.75, "HSE06": 0.79, "DD-PBE0": 0.79, "HISS": 0.81, "HSE06, relaxed": 0.78}, "barrier's_range_across_methods": {"eV": 0.06, "percent_of_their_mean": 8}, "zero-point_change_eV": -0.09, "other_saddles_that_slow_it": [{"over_r²SCAN's_highest_eV": {"r²SCAN": -0.08, "HSE06": -0.08, "DD-PBE0": -0.09, "HISS": -0.11}, "imaginary_wavenumber_cm⁻¹": 59, "zero-point_change_eV": 0.02, "prefactor_THz": {"100 °C": 3.2, "250 °C": 4.3, "400 °C": 5.1}}], "rates": {"100 °C": {"prefactor_THz": 120.0, "log10_of_the_rate_per_second": {"r²SCAN": 3.4, "HSE06": 2.8, "DD-PBE0": 3.0, "HISS": 2.8, "HSE06, relaxed": 2.9}, "range_in_decades": 0.6, "H's_rate_over_D's": 1.2}, "250 °C": {"prefactor_THz": 57.0, "log10_of_the_rate_per_second": {"r²SCAN": 6.0, "HSE06": 5.7, "DD-PBE0": 5.7, "HISS": 5.6, "HSE06, relaxed": 5.7}, "range_in_decades": 0.4, "H's_rate_over_D's": 1.2}, "400 °C": {"prefactor_THz": 39.0, "log10_of_the_rate_per_second": {"r²SCAN": 7.5, "HSE06": 7.2, "DD-PBE0": 7.3, "HISS": 7.2, "HSE06, relaxed": 7.3}, "range_in_decades": 0.3, "H's_rate_over_D's": 1.2}}, "notes": ["Its rates, and H's over D's (in r²SCAN), count the other saddle given too, while the barrier and the prefactor beside them are those of r²SCAN's highest alone. A height over it is from single points at both saddles, as the search left them, with spin tested only at a narrow gap. Relaxed HSE06 takes HSE06's."]}, {"hop": "the proton moves to another O", "saddles_on_the_way": 1, "at_the_highest": "H turns on its O", "H_moves_Å": [3.07], "film's_change": {"furthest_move": "O by 0.59 Å", "move_over_0.5_Å": "1 O"}, "saddle": {"its_unstable_mode_moves_most": "H", "hydrogen": [{"nearest_O_Å": 0.968, "next_O_Å": 2.17, "between_those_O_Å": 3.05, "nearest_O's_metals": "Ga at 1.82 Å (4 O), Zn at 1.98 Å (4 O)", "Bader_charge_e": 0.58}], "atoms_within_3.5_Å_of_the_moving_H_xyz": "H 0.00 0.00 0.00; O -0.89 -0.31 0.23; O 2.04 -0.41 -0.61; Zn 1.75 0.97 0.89; Ga -1.40 -1.35 -1.17; O 0.16 1.87 1.40; Zn -1.44 0.76 1.80; O 1.63 -0.61 2.13; O -0.02 2.23 -1.66; Zn 1.45 -1.18 -2.35; Zn 2.43 -1.84 0.74; O -0.20 -2.39 -2.05; O -2.36 -0.19 -2.21; O -0.21 -2.79 1.66; Ga 0.35 -1.65 2.96; Zn -1.77 1.69 -2.40", "imaginary_wavenumber_cm⁻¹": 309}, "end": {"hydrogen_is": "a hydroxyl", "hydrogen": [{"nearest_O_Å": 0.986, "next_O_Å": 1.9, "between_those_O_Å": 2.85, "nearest_O's_metals": "Ga at 1.86 Å (4 O), Zn at 2.08 Å (4 O), Zn at 2.15 Å (4 O)", "Bader_charge_e": 0.6}]}, "end_over_the_start_eV": {"r²SCAN": 0.51, "HSE06": 0.53, "DD-PBE0": 0.53, "HISS": 0.5, "HSE06, relaxed": 0.53}, "barrier_eV": {"r²SCAN": 0.96, "HSE06": 1.01, "DD-PBE0": 1.02, "HISS": 1.0, "HSE06, relaxed": 1.01}, "barrier's_range_across_methods": {"eV": 0.05, "percent_of_their_mean": 5}, "zero-point_change_eV": -0.02, "rates": {"100 °C": {"prefactor_THz": 38.0, "log10_of_the_rate_per_second": {"r²SCAN": 0.6, "HSE06": 0.0, "DD-PBE0": -0.1, "HISS": 0.1, "HSE06, relaxed": 0.0}, "range_in_decades": 0.7, "H's_rate_over_D's": 1.1}, "250 °C": {"prefactor_THz": 46.0, "log10_of_the_rate_per_second": {"r²SCAN": 4.4, "HSE06": 4.0, "DD-PBE0": 3.9, "HISS": 4.1, "HSE06, relaxed": 4.0}, "range_in_decades": 0.5, "H's_rate_over_D's": 1.1}, "400 °C": {"prefactor_THz": 54.0, "log10_of_the_rate_per_second": {"r²SCAN": 6.5, "HSE06": 6.2, "DD-PBE0": 6.1, "HISS": 6.3, "HSE06, relaxed": 6.2}, "range_in_decades": 0.4, "H's_rate_over_D's": 1.1}}}], "notes": ["It also shifts to and from a neighbouring place, over less than 0.2 eV and with too low a barrier back to count as a hop."]}, {"charge": "−1", "start": {"hydrogen_is": "H on metal", "hydrogen": [{"nearest_O_Å": 2.426, "its_metals": "Zn at 1.59 Å (3 O), Zn at 1.68 Å (3 O)", "Bader_charge_e": -0.42}]}, "search": "42 relaxations at neighbouring places, 27 NEBs and 28 saddles", "ionising": "It can give electrons to the conduction band, as it becomes a hydroxyl. In r²SCAN the lowest such way found has its top 1.70 eV over the start. That is only an upper bound, and has no rate, since the band lies well over its true edge at this k-point.", "hops": [{"hop": "H moves among the metals", "saddles_on_the_way": 2, "H_moves_Å": [4.18], "film's_change": {"furthest_move": "Zn by 2.12 Å", "move_over_0.5_Å": "7 Zn, 10 O and 2 Ga", "bonds_broken": "1 Ga–O and 9 Zn–O", "bonds_made": "9 Zn–O"}, "saddle": {"its_unstable_mode_moves_most": "H", "hydrogen": [{"nearest_O_Å": 2.437, "its_metals": "Zn at 1.90 Å (4 O), Zn at 1.95 Å (4 O)", "Bader_charge_e": -0.47}], "atoms_within_3.5_Å_of_the_moving_H_xyz": "H 0.00 0.00 0.00; Zn -0.76 -1.71 0.34; Zn -1.70 0.91 -0.30; O -1.96 -0.48 1.36; O -1.69 -0.29 -1.83; Zn 1.84 -1.56 -0.92; O 2.41 -0.66 0.70; Zn 1.54 0.24 2.17; O 1.42 -0.72 -2.62; O 0.40 -2.94 -0.79; O -1.80 2.18 1.27; Ga -1.56 0.82 2.56; Ga -0.39 -0.62 -3.05; O 0.18 1.32 2.91", "imaginary_wavenumber_cm⁻¹": 198}, "end": {"hydrogen_is": "H on metal", "hydrogen": [{"nearest_O_Å": 2.766, "its_metals": "Zn at 1.60 Å (3 O), Zn at 1.75 Å (3 O)", "Bader_charge_e": -0.44}]}, "end_over_the_start_eV": {"r²SCAN": -0.68, "HSE06": -0.77, "DD-PBE0": -0.89, "HISS": -1.09, "HSE06, relaxed": -0.77}, "barrier_eV": {"r²SCAN": 0.84, "HSE06": 0.8, "DD-PBE0": 0.73, "HISS": 0.69, "HSE06, relaxed": 0.8}, "barrier's_range_across_methods": {"eV": 0.15, "percent_of_their_mean": 20}, "zero-point_change_eV": 0.01, "other_saddles_that_slow_it": [{"over_r²SCAN's_highest_eV": {"r²SCAN": -0.19, "HSE06": -0.13, "DD-PBE0": -0.13, "HISS": -0.15}, "imaginary_wavenumber_cm⁻¹": 63, "zero-point_change_eV": 0.08, "prefactor_THz": {"100 °C": 0.028, "250 °C": 0.04, "400 °C": 0.047}}], "rates": {"100 °C": {"prefactor_THz": 0.18, "log10_of_the_rate_per_second": {"r²SCAN": -0.1, "HSE06": 0.4, "DD-PBE0": 1.3, "HISS": 1.9, "HSE06, relaxed": 0.4}, "range_in_decades": 2.0, "H's_rate_over_D's": 1.9}, "250 °C": {"prefactor_THz": 0.15, "log10_of_the_rate_per_second": {"r²SCAN": 3.1, "HSE06": 3.4, "DD-PBE0": 4.1, "HISS": 4.5, "HSE06, relaxed": 3.4}, "range_in_decades": 1.4, "H's_rate_over_D's": 1.5}, "400 °C": {"prefactor_THz": 0.14, "log10_of_the_rate_per_second": {"r²SCAN": 4.8, "HSE06": 5.0, "DD-PBE0": 5.5, "HISS": 5.9, "HSE06, relaxed": 5.0}, "range_in_decades": 1.1, "H's_rate_over_D's": 1.4}}, "notes": ["Its rates, and H's over D's (in r²SCAN), count the other saddle given too, while the barrier and the prefactor beside them are those of r²SCAN's highest alone. A height over it is from single points at both saddles, as the search left them, with spin tested only at a narrow gap. Relaxed HSE06 takes HSE06's."]}, {"hop": "from H on metal to a hydroxyl", "saddles_on_the_way": 1, "H_moves_Å": [2.53], "film's_change": {"furthest_move": "Zn by 1.74 Å", "move_over_0.5_Å": "5 Zn and 4 O", "bonds_broken": "1 Ga–O and 8 Zn–O", "bonds_made": "7 Zn–O"}, "saddle": {"its_unstable_mode_moves_most": "H", "hydrogen": [{"nearest_O_Å": 1.304, "next_O_Å": 2.83, "between_those_O_Å": 3.36, "nearest_O's_metals": "Zn at 1.95 Å (4 O), Zn at 1.99 Å (4 O), Zn at 2.01 Å (4 O)", "its_metals": "Zn at 1.83 Å (3 O), Zn at 1.85 Å (3 O)", "Bader_charge_e": 0.06}], "atoms_within_3.5_Å_of_the_moving_H_xyz": "H 0.00 0.00 0.00; O 0.17 -1.25 -0.35; Zn 1.19 1.38 0.08; Zn -1.13 1.00 1.07; Zn 0.34 -1.56 1.63; Zn -0.86 -1.20 -2.04; O -0.54 -0.22 2.77; O 0.92 2.20 -1.69; O 2.93 0.36 -0.20; O -2.90 0.09 1.02; O -1.27 0.51 -2.83; Ga -0.88 2.23 -2.10; Zn 0.58 -3.11 -0.73; O 1.82 2.44 1.56; O -2.17 2.58 -0.84; Zn 3.15 -0.96 1.10", "imaginary_wavenumber_cm⁻¹": 1178}, "end": {"hydrogen_is": "a hydroxyl", "hydrogen": [{"nearest_O_Å": 0.983, "next_O_Å": 1.87, "between_those_O_Å": 2.76, "nearest_O's_metals": "Zn at 2.03 Å (4 O), Zn at 2.05 Å (5 O), Zn at 2.07 Å (4 O)", "Bader_charge_e": 0.61}], "trapped_electrons": {"of_the_highest_filled_level": "Zn with 3 O has 22% (and gains 0.53 e), Zn with 3 O has 19% (and gains 0.41 e)", "closest_of_those_metals": "Zn–Zn at 2.46 Å, against 3.07 in the perfect film"}}, "end_over_the_start_eV": {"r²SCAN": 0.39, "HSE06": 0.4, "DD-PBE0": 0.43, "HISS": 0.53, "HSE06, relaxed": 0.38}, "barrier_eV": {"r²SCAN": 1.05, "HSE06": 1.1, "DD-PBE0": 1.1, "HISS": 1.16, "HSE06, relaxed": 1.09}, "barrier's_range_across_methods": {"eV": 0.11, "percent_of_their_mean": 10}, "zero-point_change_eV": -0.01, "rates": {"100 °C": {"prefactor_THz": 1.5, "log10_of_the_rate_per_second": {"HSE06": -2.7, "DD-PBE0": -2.7, "HISS": -3.5, "HSE06, relaxed": -2.6}, "range_in_decades": 0.9, "H's_rate_over_D's": 4.0}, "250 °C": {"prefactor_THz": 0.61, "log10_of_the_rate_per_second": {"HSE06": 1.2, "DD-PBE0": 1.2, "HISS": 0.6, "HSE06, relaxed": 1.2}, "range_in_decades": 0.6, "H's_rate_over_D's": 2.4}, "400 °C": {"prefactor_THz": 0.43, "log10_of_the_rate_per_second": {"HSE06": 3.4, "DD-PBE0": 3.4, "HISS": 2.9, "HSE06, relaxed": 3.4}, "range_in_decades": 0.5, "H's_rate_over_D's": 1.9}}, "notes": ["At the saddle, in r²SCAN, the highest filled level lies over the conduction edge or within 0.3 eV of it, so in a larger cell the band may take its electrons.", "At the end, in r²SCAN and HSE06, the highest filled level lies over the conduction edge or within 0.3 eV of it, so in a larger cell the band may take its electrons."]}]}], "note_on_the_runs": "A run of rough relaxations has up to four, with the time of all and the steps of the longest.", "run_times": ["rough r²SCAN relaxations of a search, in our DFT code, 22 runs (157 atoms): 155 to 2,387 s each on 4 vCPUs (AMD EPYC, Intel Xeon).", "rough r²SCAN bands, with their saddles and descents, in our DFT code, 80 runs (157 atoms): 159 to 6,780 s each on 4 vCPUs (AMD EPYC, Intel Xeon).", "rough r²SCAN bands, with their saddles and descents, in our DFT code, 5 runs (157 atoms): 185 to 864 s each on 8 vCPUs (AMD EPYC, Intel Xeon).", "r²SCAN saddle search and single point, in our DFT code, 6 runs (157 atoms): 186 to 2,098 s each on 8 vCPUs (AMD EPYC, Intel Xeon).", "single points in HSE06, DD-PBE0, HISS, with the search for lower states, in our DFT code, 10 runs (157 atoms): 41 to 133 s each on one H100.", "HSE06 saddle search and single point, in our DFT code, 5 runs (157 atoms): 23 to 29 s each on one H100.", "r²SCAN relaxation and single point, in our DFT code, 5 runs (157 atoms): 200 to 576 s each on 8 vCPUs (AMD EPYC, Intel Xeon).", "HSE06 relaxation and single point, in our DFT code, 5 runs (157 atoms): 22 to 30 s each on one H100.", "the whole cell's rough r²SCAN force constants, by finite differences, in our DFT code, 9 runs (157 atoms): 151 to 207 s each on one H100.", "single points in r²SCAN, HSE06, DD-PBE0, HISS, with the search for lower states, in our DFT code, 4 runs (157 atoms): 37 to 43 s each on one H100."]}